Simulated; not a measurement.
{"formula": "La4CoZn", "space_group": "F-43m", "property": "magnetic ground state among collinear orders", "method": {"name": "r²SCAN", "program": "dft", "known_error": "On metals of V to Ni other than oxides and halides in our tests, it told rightly whether a magnet has a net moment or is an antiferromagnet in 82 of 96, made strong magnets' net moments 14% too large on average, and gave moments to 13 of 22 that have no magnetic order. Its competing phases and elements may have used any of our builds. Put on one zero, their energies agreed within 0.13 meV per atom in nine of ten, but about one magnetic run in fifty ended in another state."}, "notes": ["r²SCAN puts the magnetic metals Cr, Fe and Co too low in energy beside many of their compounds, so one that has been made can seem unstable, most of all where that element is among its competing phases."], "values": {"magnetic_order": "none", "kind_of_order_is_decided_in_this_method": true, "net_moment_μB_per_formula_unit": 0.0}, "structure": {"cell": {"a": 13.843}, "sites": [["La", "16e", 0.0977, 0.0977, 0.0977], ["La", "24f", 0.3093, 0, 0], ["La", "24g", 0.5575, 0.25, 0.25], ["Co", "16e", 0.8893, 0.8893, 0.8893], ["Zn", "16e", 0.3234, 0.3234, 0.3234]], "relaxed_in": "r²SCAN", "starting_structure": "a guess, made by putting other elements into another crystal's structure, and relaxing or resizing it with learned potentials"}, "ground_state": {"method": "r²SCAN", "program": "dft", "energy_above_hull_meV_per_atom": 41}, "notes_on_the_results": {"notes": ["No lower state came from starting with parallel or opposed spins."]}}